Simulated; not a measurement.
{"formula": "Cs2PdI2Br4", "space_group": "I4/mmm", "property": "surface energy and band edges", "of": {"face": "(1 0 1)", "terminations": ["half a plane of I, with Cs at 0.54 Å beneath it as cut", "half a plane of I, with I at 1.98 Å beneath it as cut"]}, "method": {"name": "r²SCAN+rVV10 on a slab, with HSE06 for the band edges that are marked so", "program": "dft", "known_error": "In our tests on ten faces, ionisation energies were on average 0.4 eV off in HSE06 and 0.8 in r²SCAN, and up to 1.1 and 1.7 too low (MgO), and seven faces' affinities 0.3 and 0.4 eV off on average, and up to 0.9 and 1.2; the surface energy is untested."}, "notes": ["The band edges given are the crystal's own.", "The surface stress is rough: in our test on one face of a metal, it went from 0.8 to 1.9 N/m with the mesh and the thickness.", "The cut leaves half of one plane on each side, and a face that ends in a whole plane can have very different values.", "The cut breaks 7.8 Cs–Br (3.75 Å), 5.8 Cs–I (4.28 Å), 1.0 I–I (2.88 Å) and 1.0 Pd–I (3.01 Å) bonds per nm², for the two new faces together.", "The slab's two sides differ, so its energy and stress are their means, and any pair of numbers is in the order of the terminations.", "The slab is bare and stoichiometric. A learned potential (PET-OMat) chose its cut and starting positions, from which r²SCAN+rVV10 relaxed it, with its middle held. A reconstruction may have been missed.", "The remaining notes are on the crystal's structure and ground state.", "With spin–orbit coupling a gap in r²SCAN+rVV10 is usually too narrow, so it needn't be nearer the real one than the gap without."], "caution": "Some of these results are doubtful; see the notes after them.", "structure": {"cell": {"a": 8.414, "c": 8.889}, "sites": [["Cs", "4d", 0, 0.5, 0.25], ["Pd", "2a", 0, 0, 0], ["I", "4e", 0, 0, 0.3382], ["Br", "8h", 0.2066, 0.2066, 0]], "relaxed_in": "r²SCAN+rVV10", "starting_structure": "a measured one from the Crystallography Open Database", "slab": {"atoms": 72, "thickness_A": 24.4, "surface_cell": {"a": 7.43, "b": 14.03, "gamma": 81.4}}}, "values": {"mean_surface_energy_J_per_m2": 0.26, "ionisation_energy_eV": [5.68, 6.0], "electron_affinity_eV": [5.04, 5.36], "ionisation_energy_hse06_eV": [6.14, 6.35], "electron_affinity_hse06_eV": [4.93, 5.13], "work_function_eV": [5.44, 5.76], "mean_tensile_surface_stress_averaged_over_directions_N_per_m": 0.2, "outer_atoms_move_out_from_slab_middle_A": [{"I": -0.3}, {"I": 0.05}]}, "ground_state": {"method": "r²SCAN+rVV10", "program": "dft", "energy_above_hull_meV_per_atom": 0, "magnetic_order": "none"}, "notes_on_the_results": {"notes": ["The slab has no gap, because its faces have states of their own or charge passes between them. Moments or a larger reconstruction could open a gap and lower the energy.", "HSE06 was run on a mesh that is coarse for a slab with no gap, so its band edges are less sure.", "The values leave out spin–orbit coupling, which takes the crystal's gap from 0.64 to 0.43 eV, and can move both band edges.", "Another cut of this face gives 0.22 J/m², as the mean of its two sides.", "The remaining notes are on the crystal's structure and ground state.", "In our tests on compounds of Rh, Ir, Pd, Pt or Au with oxygen or a halogen, so narrow a gap in r²SCAN+rVV10 was typically 45 to 65% narrower than HSE06's, which may itself be too wide."]}, "run_times": {"this_property": ["The learned potential PET-OMat, first guess at the structure, which DFT may not use (9 atoms): 8 s on 4 vCPUs (Intel Xeon).", "The learned potential PET-OMat, screening and relaxations of candidate slabs, 3 runs (at most 128 atoms): from 35 s (1 face) to 4.8 min (12 faces) on 16 vCPUs (AMD EPYC), summing to 6.0 min.", "r²SCAN+rVV10 single point, 16 runs: from 19 s (18 atoms, 48 k-points) to 9.3 min (72 atoms, 32 k-points, cell with vacuum) on 16 vCPUs (Intel Xeon), summing to 36 min.", "r²SCAN+rVV10 single point, 4 runs: from 14 s (9 atoms, 96 k-points) to 40 s (27 atoms, 4 k-points, cell with vacuum) on 4 vCPUs (Intel Xeon), summing to 1.7 min.", "r²SCAN+rVV10 relaxation in a fixed cell, 9 runs (cell with vacuum): from 28 s (27 atoms, 9 k-points, 4 steps) to 8.7 min (72 atoms, 15 k-points, 6 steps) on 16 vCPUs (Intel Xeon), summing to 20 min.", "r²SCAN+rVV10 single point with band energies, 3 runs (cell with vacuum): from 64 s (36 atoms, 16 k-points, bands at 13 k-points) to 2.2 min (45 atoms, 12 k-points, bands at 14 k-points) on 16 vCPUs (Intel Xeon), summing to 4.9 min.", "r²SCAN+rVV10 single point with band energies, 2 runs (9 atoms, bands at 1 k-point): 8 s (4×4×4 k-mesh) and 9 s (75 k-points) on 4 vCPUs (Intel Xeon).", "HSE06 single point with band energies (9 atoms, 75 k-points, bands at 2 k-points): 49 s on 16 vCPUs (Intel Xeon).", "HSE06 single point, 4 runs (cell with vacuum): from 1.9 min (27 atoms, 4 k-points) to 17 min (54 atoms, 6 k-points) on 16 vCPUs (Intel Xeon), summing to 24 min.", "Together these used 25 vCPU-hours.", "These runs were for 4 cuts of its faces together."]}}